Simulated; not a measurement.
{"formula": "BaAg2In2", "space_group": "I4/mmm", "property": "electric field gradients and quadrupole couplings", "method": {"name": "r²SCAN", "program": "dft", "known_error": "In our tests on 74 crystals, 83 quadrupole couplings of various elements lay typically 10% from the measured ones, and within 25% four times in five, though small ones can be far off."}, "notes": ["The gradients are for atoms at rest. Vzz is the tensor's principal value of largest size. A coupling is the size of eQVzz/h, for the isotope's tabulated quadrupole moment Q (Stone, IAEA, INDC(NDS)-0833, 2021).", "Spin–orbit coupling is left out, which can move the gradients at and beside In. In our tests it moved some heavy elements' by next to nothing, and Bi's in Bi₂Se₃ by over half."], "caution": "Some of these results are doubtful; see the notes after them.", "structure": {"cell": {"a": 5.107, "c": 10.478}, "sites": [["Ba", "2a", 0, 0, 0], ["Ag", "4d", 0, 0.5, 0.25], ["In", "4e", 0, 0, 0.3636]], "relaxed_in": "r²SCAN", "starting_structure": "a calculated one from the Alexandria database"}, "values": {"sites": {"Ba": {"Vzz_1e21_V_per_m2": -1.06, "asymmetry": 0.0, "isotope": "137Ba", "quadrupole_coupling_size_MHz": 6.03, "highest_NQR_line_MHz": 3.02}, "Ag": {"Vzz_1e21_V_per_m2": 7.25, "asymmetry": 0.0}, "In": {"Vzz_1e21_V_per_m2": 0.61, "asymmetry": 0.0, "Vzz_axis": "along c (towards a neighbouring In)", "isotope": "115In", "quadrupole_coupling_size_MHz": 11.3, "highest_NQR_line_MHz": 1.88}}}, "ground_state": {"method": "r²SCAN", "program": "dft", "energy_above_hull_meV_per_atom": 36, "magnetic_order": "none"}, "notes_on_the_results": {"notes": ["At In, a coarser mesh of k-points changes the gradient by 5%.", "By Löwdin's projections, In's p orbital along the axis of Vzz holds 0.76 electrons, and the two across it 0.82 each on average. These counts move charge from anions to cations, so they compare only between sites with like neighbours, and to about 0.03 electron. In our tests an imbalance of under 0.2 electron followed the gradient poorly.", "At Ba and Ag, a coarser mesh of k-points may change the gradient by up to a quarter, or by 0.04 × 10²¹ V/m² where it is small.", "The remaining notes are on the crystal's structure and ground state.", "Another structure of this formula, one built by analogy with a form of BaAu₂In₂, in space group Pnma, lies 6 meV per atom below the crystal."]}, "run_times": {"this_property": ["r²SCAN single point with electric field gradients (5 atoms, 3,200 k-points): 16 s on 16 vCPUs (Intel Xeon).", "r²SCAN single point with electric field gradients (5 atoms, 1,600 k-points): 27 s on 4 vCPUs (Intel Xeon).", "r²SCAN single point (5 atoms, 800 k-points): 9 s on 4 vCPUs (AMD EPYC).", "Together these used 6.7 vCPU-minutes."]}}